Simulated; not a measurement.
{"film": "amorphous Ga–Zn oxide (Ga:Zn = 1:5)", "defect": "one H in an oxygen vacancy", "method": "Plane-wave PAW DFT in VASP 6.6.1, with the potentials In_d, Ga_d_GW, Zn, O and H, at 450 eV, in a periodic amorphous cell of about 72 metal atoms, made self-consistent at the one k-point (¼, ¼, ¼). Each run begins with a rough one in PBEsol, which in a charged cell gives a BRMIX warning, as it starts from neutral atoms. Every run is a single point at a structure that r²SCAN relaxed in our DFT code, in a cell that a learned potential had quenched. A defect's structure is a minimum from a search about one site. It needn't be the lowest there, nor its charge the stable one. The cell has one defect for about 100 O, and a uniform background cancels any charge. Its O are matched to the perfect film's by the least movement, which also names any vacant site, and a distance from the defect is from the nearest of that site and its H. r²SCAN and LAK are meta-GGAs, and HSE06 is a screened hybrid. A hyperfine coupling, as ESR or ENDOR sees it, is between the cell's one unpaired electron and a nucleus, with the atoms at rest, scalar relativity and no spin–orbit coupling. It has an isotropic (Fermi contact) part and a dipolar one, and its principal values include both. The core's polarisation is included for O, and left out for the metals. The nuclear g-factors are 5.586 for ¹H, −0.758 for ¹⁷O, 1.231 for ¹¹⁵In, 1.344 for ⁶⁹Ga and 0.350 for ⁶⁷Zn, from PySCF's table. An atom's spin is that within its own sphere, so the atoms' spins add up to less than one, and H's small sphere holds only about 37% of a neutral H atom's. The spread is the share of the atoms over which the spin lies, by the participation ratio of their spins' sizes. The pattern's standard deviation is that in field of all the ESR lines together, resolved splittings included, from the couplings of all the cell's In, Ga and H, taken as those isotopes, over all directions, at a g of 2 and in a much greater field. It isn't one line's width, and where one nucleus gives most of it, ESR may see separate lines. In, Ga and Zn count as bonded to O within 2.65, 2.35 and 2.5 Å, and to H within 2.45, 2.2 and 2.25, and H to O within 1.3.", "film's_making": "The film is modelled by 7 cubic, periodic and stoichiometric cells of 150 atoms, with no surface and no hydrogen of their own. A learned potential cooled each from a melt, at 30 K/ps from 1,900 to 700 K, at no pressure. Most compositions were cooled more slowly, but those like this one then tend to crystallise. 1 more of this film's cells was dropped for beginning to crystallise. r²SCAN relaxed the cells to zero pressure, though a cube keeps a shear stress of about 1 GPa, and aged them: it put a vacancy (neutral, and +2) or a proton at each O, or a hydride beside each metal atom, relaxed, undid that and relaxed again, and kept any form that was over 0.04 eV lower with no O–O or metal–metal bond. A wider search can still find lower ones. A sputtered or ALD film isn't made so, and its structure may differ.", "known_errors": "Such a form is almost never the stable one, and many sites have none. Of about 2,100, 99% lay over the mean of the two neighbouring charges in HSE06, and a neutral H atom by 1.7 to 3.2 eV. In eight small radicals in r²SCAN, each element's largest principal values were on average within 3% of those of PySCF with all electrons. In another, whose spin lies in a p orbital of O, r²SCAN's isotropic part there was 50% too large, and HSE06's 4%. At a Zn with spin in its d shell, the core's term that is left out can exceed the isotropic coupling. In six defects' cells in r²SCAN, four k-points moved the largest isotropic coupling by at most 3%, though in three the gap closed, so a larger cell, which wasn't tried, might not hold the electron so. LAK's and HSE06's values are at r²SCAN's structure, and would differ at their own. No second code has repeated a film.", "lab_check": "Against the largest principal values at ten nuclei, of interstitial Zn in ZnSe, H in CaF₂, muonium in MgO and the radicals ZnH, GaO and InO, HSE06's median miss was 5%, with eight within 30%, which passes our bars of 15% and three quarters. r²SCAN's was 5%, and LAK's 6%. But the only Ga and In among them, in GaO and InO, were 46 and 68% too small in HSE06, 30 and 44% in r²SCAN, and 10 and 12% in LAK. We found no measured coupling of a vacancy, or in a film.", "series": "Hyperfine couplings: single H atoms in oxygen vacancies in amorphous Ga–Zn oxide (Ga:Zn = 1:5)", "cell": {"name": "cell 6, site 113", "atoms_with_no_defect": "Ga12 Zn60 O78", "side_Å": 12.24, "film's_density_g/cm³": 5.27}, "charge": "0", "hydrogen_is": "H on metal", "metals_about_the_vacant_site_in_the_perfect_film": "GaZn3", "atoms_within_4_Å_of_the_defect_or_described_below,_by_their_numbers_in_this_cell,_xyz_in_Å": "the vacant site: 0.26 0.56 0.91; H 149: 0.00 0.00 0.00; Ga 0: -0.12 2.22 0.91; Zn 53: -1.60 -0.20 0.58; Zn 58: 1.25 -1.18 0.03; Zn 52: 1.19 0.28 2.64; O 79: -1.82 1.60 1.31; O 110: 1.09 -1.58 1.90; O 137: 0.32 2.45 -0.86; O 102: -2.02 -1.37 -0.91; Zn 35: 1.47 1.25 -1.83; Ga 11: -0.67 -1.51 -2.20; O 97: 2.61 -0.09 -0.92; O 117: 0.31 -2.64 -1.02; O 119: 0.18 0.00 -2.93; O 94: -0.09 0.63 4.05; O 74: -2.18 -1.00 2.26; Zn 27: 3.57 0.56 0.76; O 93: 3.09 -0.06 2.54; Zn 64: -0.60 -2.20 2.56; O 115: 0.18 3.98 1.53; Zn 45: -2.06 0.45 3.56; Zn 33: 2.07 3.53 2.14; Zn 70: -1.62 -3.34 -0.41; O 108: 3.66 2.42 1.51; O 123: 1.98 2.54 3.83; Zn 60: -0.76 3.43 -2.12", "electrons": "one more than O²⁻, OH⁻, H⁻ and H₂ need", "spin's_spread": {"r²SCAN": 0.052, "LAK": 0.05, "HSE06": 0.045}, "atom_with_the_most_spin_in_its_sphere": {"r²SCAN": "Ga 0", "LAK": "Ga 0", "HSE06": "Ga 0"}, "nuclei,_which_are_any_H_and_the_atoms_with_the_most_spin_or_contact_density": [{"nucleus": "¹H of atom 149", "neighbours_(and_how_many_O_each_metal_has)": "Zn at 1.71 Å (3 O), Zn at 1.72 Å (3 O); nearest O at 2.60 and 2.62 Å", "spin_in_s,_p_and_d": {"r²SCAN": "0.022 0.001 0.000", "LAK": "0.020 0.001 0.000", "HSE06": "0.020 0.001 0.000"}, "isotropic_coupling_MHz": {"r²SCAN": 87.5, "LAK": 79.4, "HSE06": 76.2}, "principal_values_MHz": {"r²SCAN": [84.2, 84.4, 93.7], "LAK": [76.1, 76.2, 85.8], "HSE06": [72.5, 72.7, 83.4]}}, {"nucleus": "⁶⁹Ga of atom 0", "neighbours": "O at 1.84, 1.85 and 1.88 Å; nearest metal Zn at 2.83 Å", "from_the_defect_Å": 1.7, "in_the_perfect_film": "O at 1.81, 1.86, 1.86 and 1.87 Å; nearest metal Zn at 2.73 Å", "moved_from_there_Å": 0.49, "spin_in_s,_p_and_d": {"r²SCAN": "0.081 0.097 0.011", "LAK": "0.083 0.099 0.011", "HSE06": "0.085 0.102 0.013"}, "isotropic_coupling_MHz": {"r²SCAN": 1557, "LAK": 1603, "HSE06": 1610}, "principal_values_MHz": {"r²SCAN": [1491, 1493, 1686], "LAK": [1531, 1534, 1742], "HSE06": [1541, 1543, 1747]}}, {"nucleus": "⁶⁷Zn of atom 52", "neighbours": "O at 1.93, 1.94 and 2.00 Å; nearest metal Zn at 2.88 Å", "from_the_defect_Å": 1.99, "in_the_perfect_film": "O at 1.94, 1.94, 2.01 and 2.05 Å; nearest metal Zn at 2.84 Å", "moved_from_there_Å": 0.2, "spin_in_s,_p_and_d": {"r²SCAN": "0.022 0.037 0.016", "LAK": "0.021 0.038 0.016", "HSE06": "0.025 0.039 0.014"}, "isotropic_coupling_MHz": {"r²SCAN": 99, "LAK": 90, "HSE06": 104}, "principal_values_MHz": {"r²SCAN": [89, 93, 115], "LAK": [80, 84, 108], "HSE06": [94, 97, 120]}}, {"nucleus": "¹⁷O of atom 115", "neighbours_(and_how_many_O_each_metal_has)": "Ga at 1.88 Å (3 O), Zn at 2.03 Å (4 O), Zn at 2.04 Å (4 O), Zn at 2.10 Å (4 O)", "from_the_defect_Å": 3.47, "in_the_perfect_film": "Ga at 1.86 Å (4 O), Zn at 2.02 Å (4 O), Zn at 2.11 Å (4 O), Zn at 2.14 Å (4 O)", "moved_from_there_Å": 0.21, "spin_in_s,_p_and_d": {"r²SCAN": "0.005 0.057 0.000", "LAK": "0.005 0.060 0.000", "HSE06": "0.006 0.058 0.000"}, "isotropic_coupling_MHz": {"r²SCAN": -48.0, "LAK": -49.3, "HSE06": -47.8}, "principal_values_MHz": {"r²SCAN": [-36.2, -36.3, -71.4], "LAK": [-38.0, -38.2, -71.7], "HSE06": [-35.6, -36.0, -71.8]}}, {"nucleus": "¹⁷O of atom 79", "neighbours_(and_how_many_O_each_metal_has)": "Ga at 1.85 Å (3 O), Zn at 1.95 Å (4 O), Zn at 1.95 Å (3 O)", "from_the_defect_Å": 2.36, "in_the_perfect_film": "Ga at 1.87 Å (4 O), Zn at 1.96 Å (4 O), Zn at 1.99 Å (4 O), Ga at 2.21 Å (5 O)", "moved_from_there_Å": 1.0, "spin_in_s,_p_and_d": {"r²SCAN": "0.004 0.044 0.000", "LAK": "0.004 0.046 0.000", "HSE06": "0.004 0.043 0.000"}, "isotropic_coupling_MHz": {"r²SCAN": -33.6, "LAK": -35.9, "HSE06": -33.4}, "principal_values_MHz": {"r²SCAN": [-24.5, -24.7, -51.5], "LAK": [-27.1, -27.2, -53.5], "HSE06": [-24.3, -24.5, -51.3]}}, {"nucleus": "⁶⁷Zn of atom 58", "neighbours": "O at 1.92, 1.98 and 2.02 Å; H at 1.72 Å; nearest metal Ga at 2.96 Å", "from_the_defect_Å": 1.72, "in_the_perfect_film": "O at 1.91, 1.96, 2.04 and 2.16 Å; nearest metal Zn at 2.84 Å", "moved_from_there_Å": 0.12, "spin_in_s,_p_and_d": {"r²SCAN": "0.002 0.005 0.004", "LAK": "0.002 0.005 0.004", "HSE06": "0.002 0.005 0.003"}, "isotropic_coupling_MHz": {"r²SCAN": 9.8, "LAK": 9.6, "HSE06": 9.8}, "principal_values_MHz": {"r²SCAN": [7.9, 8.7, 12.8], "LAK": [7.8, 8.6, 12.4], "HSE06": [8.1, 8.9, 12.4]}}, {"nucleus": "⁶⁷Zn of atom 60", "neighbours": "O at 1.90, 1.93, 1.99 and 2.00 Å; nearest metal Zn at 2.74 Å", "from_the_defect_Å": 4.1, "in_the_perfect_film": "O at 1.89, 1.92, 1.96 and 1.99 Å; nearest metal Zn at 2.66 Å", "moved_from_there_Å": 0.22, "spin_in_s,_p_and_d": {"r²SCAN": "0.003 0.003 0.002", "LAK": "0.003 0.003 0.002", "HSE06": "0.002 0.002 0.001"}, "isotropic_coupling_MHz": {"r²SCAN": 11.9, "LAK": 11.2, "HSE06": 10.5}, "principal_values_MHz": {"r²SCAN": [11.0, 11.3, 13.2], "LAK": [10.3, 10.6, 12.6], "HSE06": [9.8, 10.0, 11.7]}}], "ESR_pattern's_standard_deviation_mT": {"whole": {"r²SCAN": 62.3, "LAK": 64.1, "HSE06": 64.4}, "without_the_nucleus_that_adds_most": {"r²SCAN": 1.6, "LAK": 1.5, "HSE06": 1.4}}, "run_times": ["r²SCAN single point with spin, and hyperfine couplings, in VASP (150 atoms): 1,256 s on 16 vCPUs (AMD EPYC).", "LAK single point with spin, and hyperfine couplings, in VASP (150 atoms): 877 s on 16 vCPUs (Intel Xeon).", "HSE06 single point with spin, and hyperfine couplings, in VASP (150 atoms): 2,098 s on 32 vCPUs (AMD EPYC)."]}